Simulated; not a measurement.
{"formula": "V4GaPN2", "space_group": "P-6m2", "property": "magnetocrystalline anisotropy and orbital moments", "method": {"name": "r²SCAN with spin–orbit coupling, in the projected form, by second variation, summed by tetrahedra, without the spins' canting", "program": "dft", "known_error": "On 20 ferromagnetic metals in our tests, given their measured structures and orders, it had the measured easy direction for 16 and the anisotropy constant within a factor of two for 10, but another order can reverse its sign. r²SCAN has no unique form for spins that can tilt. On 60 random magnets with small cells, in the DFT code but with smearing, older PAW data and coarser k-meshes, the spin–orbit part in its multicollinear form, which we trust less, differed from the projected form's by a median of 21%, and had the other sign for 6."}, "notes": ["The anisotropy is for 0 K, and includes the dipolar energy. We haven't tested the orbital moments against measurements.", "The remaining notes are on the crystal's structure and ground state.", "r²SCAN can give a metal moments that are too large, or that the real one lacks, and can choose the wrong order."], "caution": "The crystal's structure or ground state is in some doubt; see the notes after the results.", "values": {"anisotropy_constant_MJ_per_m3": 0.023, "anisotropy_energy_meV_per_magnetic_atom": 0.0065, "easy_axis": "c", "hard_axis": "a", "direction_is_clear_of_the_k_point_error": true, "orbital_moments_μB": {"spins along c": {"V2": -0.006}, "spins along [120]": {"V2": -0.007}}}, "structure": {"cell": {"a": 2.974, "c": 11.824}, "sites": [["V", "2g", 0, 0, 0.3585], ["V", "2h", "1/3", "2/3", 0.1787], ["Ga", "1a", 0, 0, 0], ["P", "1d", "1/3", "2/3", 0.5], ["N", "2i", "2/3", "1/3", 0.2635]], "relaxed_in": "r²SCAN", "starting_structure": "a calculated one from the Open Quantum Materials Database"}, "ground_state": {"method": "r²SCAN", "program": "dft", "energy_above_hull_meV_per_atom": 101, "magnetic_order": "antiferromagnetic"}, "notes_on_the_results": {"notes": ["In the calculated order, spins are opposed in 2/3 of the V2–V2 pairs at 2.97 Å and in none at 4.23 Å. An element's sites are numbered as they come in the structure. The real crystal's pattern can be another.", "Spin–orbit coupling is added to the collinear state by second variation. In r²SCAN the spin moments within atomic spheres are V1 ±0.04, V2 ±0.69 μB.", "The easiest direction is c. Spins along [120] cost 0.0065 meV per magnetic atom more, and along a, the hardest, 0.0068. The barrier between the first two is K = 0.0229 MJ/m³, to within about 0.0030 from the k-points and how they are summed. The order has less symmetry than the crystal, and this is for the domain whose spins are reversed by the shortest step along [110] and kept by that along a.", "In meV per magnetic atom, the energy along [120] less that along c is made of −0.0011 from spin–orbit coupling in second variation with smearing, +0.0006 from removing the smearing and +0.0070 from the dipolar fields between the atoms (without a sample's shape). Half the change in each element's spin–orbit energy is V −0.0005, Ga +0.0000, P −0.0003, N −0.0002. That splits what two elements cause together equally between them, and would add up to the first part if second order were exact. The shares leave out what removing the smearing adds, so they are at best a rough guide to which element causes the anisotropy.", "Orbital moments are means over a site's atoms, projected on orthogonalised (Löwdin) atomic orbitals, in second variation, and positive where parallel to the atom's spin.", "The dipolar part is summed over the spin density of the run without spin–orbit coupling. It leaves out each atom's field on itself, taking an atom to be all the points that lie nearest to it. With touching spheres as the atoms, it would be +0.0083 meV per magnetic atom, in place of +0.0070.", "In its projected form, r²SCAN sees the spin density only along the direction that is being tested, so a tilt of the spins away from that direction has no exchange field. Symmetry lets the spins cant when they lie along some of these directions. The projected form leaves out the energy of that canting, which can exceed the whole anisotropy, and reverse its sign.", "The finest k-mesh has 1,920 points. The directions' energies are summed on it by tetrahedra, which have no smearing but converge more slowly with the k-mesh. The density, the spin and orbital moments and the elements' shares have a Gaussian smearing of 0.1 eV. The PAW data and the cutoff, of 561 eV, are the defaults of the DFT code.", "The remaining notes are on the crystal's structure and ground state.", "In its magnetic order, a distortion shifts atoms by up to 0.01 Å, which is averaged out in the structure that is given."]}, "run_times": {"this_property": ["r²SCAN single point (16 atoms, 240 k-points, spin-polarised): 22 s on 8 vCPUs (Intel Xeon).", "NumPy and SciPy, dipolar sum over the spin density: 3 s on 8 vCPUs (Intel Xeon).", "r²SCAN single point with force-theorem magnetic anisotropy, continued from the converged state (16 atoms, 240 k-points, 1,920-point k-mesh for the non-self-consistent bands, spin-polarised): 5.0 min on 8 vCPUs (Intel Xeon).", "Together these used 43 vCPU-minutes."]}}